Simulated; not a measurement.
{"formula": "Rb3Na(BO3)2", "space_group": "P-3m1", "property": "relaxed structure and formation energy", "method": {"name": "r²SCAN", "program": "dft", "known_error": "On oxides and halides in our tests, it missed measured formation enthalpies by 0.07 eV per atom and volumes by 1% on average. Its competing phases and elements may have used any of our builds. Put on one zero, their energies agreed within 0.13 meV per atom in nine of ten, but about one magnetic run in fifty ended in another state."}, "notes": ["A learned potential took the relaxation's first steps, and DFT finished it. No distortion of lower symmetry was looked for, except any that an order of spins or orbitals brings, so the crystal may be unstable against one.", "The hull is built from a list of measured and predicted phases of these elements, in the same method. Most of those were relaxed by a learned potential and then loosely by DFT, which in a few left the potential's cell as it was.", "A label such as Rb1 counts that element's sites, in the structure's order.", "The formation energy is relative to bcc Rb, bcc Na, α-rhombohedral B and O₂ molecules.", "Our list of phases has no other structure of this formula, so none was compared.", "Its gap is called direct or indirect in the zone of the magnetic cell, which is twice as large as the crystal's primitive cell and folds its bands.", "r²SCAN can choose the wrong magnetic order, or give one to a crystal that really has none."], "caution": "Some of these results are doubtful; see the notes after them.", "structure": {"cell": {"a": 5.871, "c": 6.963}, "sites": [["Rb", "1a", 0, 0, 0], ["Rb", "2d", "1/3", "2/3", 0.288], ["Na", "1b", 0, 0, 0.5], ["B", "2d", "1/3", "2/3", 0.7156], ["O", "6i", 0.1995, 0.8005, 0.712]], "relaxed_in": "r²SCAN", "before_relaxation": {"source": "a calculated one from the Alexandria database", "space_group": "P-3m1", "cell": {"a": 5.947, "c": 7.153}, "sites": [["Rb", "1a", 0, 0, 0], ["Rb", "2d", "1/3", "2/3", 0.2941], ["Na", "1b", 0, 0, 0.5], ["B", "2d", "1/3", "2/3", 0.7175], ["O", "6i", 0.2001, 0.7999, 0.714]]}}, "values": {"formation_energy_eV_per_atom": -1.99, "energy_above_hull_meV_per_atom": 74, "cohesive_energy_eV_per_atom": 4.72, "band_gap_eV": 1.03, "gap_is_direct": false, "least_direct_gap_eV": 1.12, "density_g_per_cm3": 3.17, "volume_Å3_per_atom": 17.32, "magnetic_order": "antiferromagnetic", "kind_of_order_is_decided_in_this_method": true, "net_moment_μB_per_formula_unit": 0.0, "dimensions_of_bonding": 3, "is_polar": false, "nearest_neighbours_Å": {"B–O": 1.36, "Na–O": 2.51, "Rb–O": 2.85}, "neighbours": {"Rb1": "6 O at 2.85 Å [RbO₆ octahedron, angles 76 to 104°]", "Rb2": "9 O (6 at 2.95 and 3 at 3.25 Å)", "Na": "6 O at 2.51 Å [NaO₆ octahedron]", "B": "3 O at 1.36 Å", "O": "1 B at 1.36 Å, 1 Na at 2.51 Å and 4 Rb (1 at 2.85, 2 at 2.95 and 1 at 3.25 Å)"}, "shortest_distances_of_other_pairs_Å": {"Rb–B": 2.98, "Rb–Na": 3.48, "Rb–Rb": 3.94}, "lowest_mixture_of_other_formulas": [{"formula": "RbBO2", "space_group": "R-3c", "share_of_atoms": 0.389, "formation_energy_eV_per_atom": -2.44, "structure_is_from": "the Materials Project"}, {"formula": "RbNa2BO3", "space_group": "Pmmn", "share_of_atoms": 0.292, "formation_energy_eV_per_atom": -2.14, "structure_is_from": "the Materials Project"}, {"formula": "RbO2", "space_group": "Immm", "share_of_atoms": 0.167, "formation_energy_eV_per_atom": -0.936, "structure_is_by_analogy": true}, {"formula": "Rb4B2O5", "space_group": "C2/c", "share_of_atoms": 0.153, "formation_energy_eV_per_atom": -2.189, "structure_is_by_analogy": true}], "energy_above_that_mixture_meV_per_atom": 74}, "notes_on_the_results": {"notes": ["Through its 6 O, Na shares corners with 6 B. Through its 3 O, B shares corners with 3 Na. That count leaves out Rb.", "Where a spin is spread over several atoms, as here, the gap in r²SCAN was typically about half of HSE06's in our tests."]}, "run_times": {"relaxation_and_ground_state": ["The learned potential PET-MAD, first guess at the structure, which DFT may not use (12 atoms): 10 s on 4 vCPUs (AMD EPYC).", "r²SCAN single point, 12 runs: from 8 s (12 atoms, 72 k-points, light settings) to 31 s (12 atoms, 72 k-points, spin-polarised, light settings) on 4 vCPUs (Intel Xeon), summing to 3.9 min.", "r²SCAN single point, 6 runs (spin-polarised): from 6 s (24 atoms, 36 k-points, light settings) to 22 s (24 atoms, 144 k-points) on 16 vCPUs (Intel Xeon), summing to 65 s.", "r²SCAN relaxation (12 atoms, 100 k-points, spin-polarised, 7 steps): 11 s on 16 vCPUs (Intel Xeon).", "r²SCAN single point with band energies, 2 runs (24 atoms, 144 k-points, spin-polarised): 29 s (bands at 73 k-points) and 40 s (bands at 35 k-points) on 16 vCPUs.", "Together these used 55 vCPU-minutes."]}}